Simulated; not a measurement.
{"formula": "Bi25O38", "space_group": "P1", "property": "effective masses", "method": {"name": "r²SCAN without spin–orbit coupling or phonons, as the bare bands' conductivity masses, averaged over each edge's carriers at 300 K", "program": "The DFT code and BoltzTraP2 26.3.1"}, "notes": ["A carrier's mass is the harmonic mean over directions.", "The distance to the next band is the least at one k-point, among the states within 0.1 eV of the edge.", "A density-of-states mass is that of one band with both spins which would hold as many carriers.", "Spin–orbit coupling on its heavy atoms can change the masses markedly.", "The moments are held in their order, which a real crystal may have lost at 300 K. Another order, even of nearly the same energy, can halve or double a heavy mass.", "Values are capped at 50 mₑ. A heavier mass is only rough, and the interpolation's noise can make it far too light.", "The calculated cell is nearly 2 copies of a smaller one. That folds the bands, so the next band can be the same one, brought from another wavevector.", "The remaining notes are on the crystal's structure and ground state.", "r²SCAN can choose the wrong magnetic order, or give one to a crystal that really has none."], "caution": "Some of these results are doubtful; see the notes after them.", "structure": {"cell": {"a": 8.902, "b": 9.011, "c": 14.571, "alpha": 90.74, "beta": 90.1, "gamma": 109.8}, "sites": [["Bi", "1a", 0, 0, 0], ["Bi", "1a", 0.0061, 0.3304, 0.1839], ["Bi", "1a", 0.0591, 0.9629, 0.2664], ["Bi", "1a", 0.0736, 0.6323, 0.568], ["Bi", "1a", 0.1363, 0.1892, 0.67], ["Bi", "1a", 0.1757, 0.547, 0.8138], ["Bi", "1a", 0.2398, 0.7655, 0.0917], ["Bi", "1a", 0.2858, 0.6655, 0.3359], ["Bi", "1a", 0.3276, 0.051, 0.4777], ["Bi", "1a", 0.3306, 0.3842, 0.0107], ["Bi", "1a", 0.3471, 0.0391, 0.8435], ["Bi", "1a", 0.4051, 0.3031, 0.2663], ["Bi", "1a", 0.4878, 0.8325, 0.6549], ["Bi", "1a", 0.5143, 0.5112, 0.4992], ["Bi", "1a", 0.5447, 0.4557, 0.7516], ["Bi", "1a", 0.5759, 0.7869, 0.9202], ["Bi", "1a", 0.5853, 0.1444, 0.0716], ["Bi", "1a", 0.6352, 0.6966, 0.1583], ["Bi", "1a", 0.6456, 0.0324, 0.3164], ["Bi", "1a", 0.7399, 0.2453, 0.5909], ["Bi", "1a", 0.8064, 0.1997, 0.8385], ["Bi", "1a", 0.8376, 0.5518, 0.3335], ["Bi", "1a", 0.8511, 0.5382, 0.993], ["Bi", "1a", 0.8577, 0.9008, 0.5008], ["Bi", "1a", 0.91, 0.7902, 0.7655], ["O", "1a", 0.0134, 0.8365, 0.5868], ["O", "1a", 0.0238, 0.8535, 0.1022], ["O", "1a", 0.0296, 0.3423, 0.7243], ["O", "1a", 0.0615, 0.0253, 0.7761], ["O", "1a", 0.0683, 0.6394, 0.4125], ["O", "1a", 0.0808, 0.0175, 0.4158], ["O", "1a", 0.0861, 0.5551, 0.0357], ["O", "1a", 0.1232, 0.706, 0.7292], ["O", "1a", 0.1472, 0.6999, 0.2279], ["O", "1a", 0.1484, 0.2354, 0.1075], ["O", "1a", 0.2098, 0.4122, 0.2855], ["O", "1a", 0.26, 0.0832, 0.9689], ["O", "1a", 0.3131, 0.7541, 0.5444], ["O", "1a", 0.338, 0.2766, 0.7883], ["O", "1a", 0.3411, 0.7904, 0.9041], ["O", "1a", 0.3798, 0.9574, 0.3559], ["O", "1a", 0.382, 0.5825, 0.7183], ["O", "1a", 0.3986, 0.6015, 0.0966], ["O", "1a", 0.4517, 0.2781, 0.413], ["O", "1a", 0.5119, 0.3484, 0.0886], ["O", "1a", 0.5258, 0.3595, 0.603], ["O", "1a", 0.5327, 0.8428, 0.2269], ["O", "1a", 0.5525, 0.5476, 0.9077], ["O", "1a", 0.5705, 0.5284, 0.2854], ["O", "1a", 0.5758, 0.0382, 0.5413], ["O", "1a", 0.5781, 0.1512, 0.9104], ["O", "1a", 0.6264, 0.206, 0.2311], ["O", "1a", 0.6399, 0.7296, 0.5943], ["O", "1a", 0.6611, 0.2072, 0.7265], ["O", "1a", 0.6992, 0.8901, 0.8006], ["O", "1a", 0.7029, 0.8932, 0.0439], ["O", "1a", 0.7575, 0.5686, 0.4668], ["O", "1a", 0.8179, 0.2875, 0.0458], ["O", "1a", 0.8465, 0.7797, 0.2976], ["O", "1a", 0.8778, 0.4558, 0.8616], ["O", "1a", 0.899, 0.0941, 0.2399], ["O", "1a", 0.8967, 0.0908, 0.5996], ["O", "1a", 0.9534, 0.7849, 0.9105]], "relaxed_in": "r²SCAN", "starting_structure": "a calculated one from the Materials Project"}, "values": {"electron_mass_mₑ": 26, "electron_masses_by_direction_mₑ": {"at 9° from [1−10]": 13, "at 10° from [110]": 41, "along c": "over 50"}, "electron_density_of_states_mass_mₑ": 5.0, "effective_density_of_conduction_states_at_300_K_per_cm3": 2.8e+20, "distance_to_the_next_conduction_band_of_its_spin_eV": 1.29, "distance_to_the_conduction_bottom_of_the_other_spin_eV": 1.34, "hole_mass_mₑ": 36, "hole_masses_by_direction_mₑ": {"at 7° from [1−10]": 21, "at 8° from [110]": 39, "along c": "over 50"}, "hole_density_of_states_mass_mₑ": 5.8, "effective_density_of_valence_states_at_300_K_per_cm3": 3.5e+20, "distance_to_the_next_valence_band_of_its_spin_eV": 0.51, "distance_to_the_valence_top_of_the_other_spin_eV": 0.56}, "ground_state": {"method": "r²SCAN", "program": "dft", "energy_above_hull_meV_per_atom": 29, "magnetic_order": "ferromagnetic", "kind_of_order_is_decided_in_this_method": false}, "notes_on_the_results": {"notes": ["Electrons: 13.2 mₑ at 9° from [1−10], 41.4 at 10° from [110] and 72 along c, with a harmonic mean of 26.4. Their density-of-states mass, that of one band with both spins which would hold as many carriers as all their valleys do, is 5.04 mₑ. At the edge's own wavevector, the next band of its spin lies 1.71 eV higher. Among the states within 0.1 eV of the edge, that vertical distance falls to about 1.29 eV. The other spin's edge lies about 1.34 eV higher.", "Holes: 20.7 mₑ at 7° from [1−10], 39.3 at 8° from [110] and 110 along c, with a harmonic mean of 36.2. Their density-of-states mass, that of one band with both spins which would hold as many carriers as all their valleys do, is 5.76 mₑ. At the edge's own wavevector, the next band of its spin lies 0.83 eV lower. Among the states within 0.1 eV of the edge, that vertical distance falls to about 0.51 eV. The other spin's edge lies about 0.56 eV lower.", "The gap of these bands, 0.80 eV, is well under HSE06's, 1.59, so their edges may be other states than the real ones, or have other shapes.", "The remaining notes are on the crystal's structure and ground state.", "The magnetic order is undecided, since the lowest states are too close to rank with confidence.", "Where a spin is spread over several atoms, as here, the gap in r²SCAN was typically about half of HSE06's in our tests."], "on_the_method": {"known_error": "We have no test on magnets or on bands as narrow as its electrons' and holes', whose masses depend strongly on the functional, and whose real carriers often hop as small polarons."}}, "run_times": {"this_property": ["r²SCAN single point with band energies, 6 runs (63 atoms, 48 k-points, spin-polarised): from 3.9 min (bands at 31 k-points) to 15 min (bands at 160 k-points) on 16 vCPUs (AMD EPYC), summing to 59 min.", "BoltzTraP2, band interpolation and Boltzmann transport (63 atoms, 2 bands, 57 irreducible k-points): 2 s on 4 vCPUs (AMD EPYC).", "Together these used 16 vCPU-hours."]}}